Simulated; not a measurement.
{"formula": "C12H14O2", "space_group": "P-1", "property": "orbital make-up of the electronic states", "method": {"name": "r²SCAN+rVV10, with Löwdin's projections of the states", "program": "our DFT code", "known_error": "In our tests on 61 crystals, our DFT code and VASP agreed within 0.05 eV on a centre and 1 point on a share nine times in ten, but another choice of orbitals often changes a share by 10 to 60% of itself, and typically moves a centre by 0.1 eV, or by 0.3 for an early metal's d and 0.7 for a metal's p."}, "notes": ["Our DFT code projects the states on free atoms' orbitals, made orthogonal by Löwdin's method, and our own script averages over energy, so counts and shares are approximate.", "A shell's centre is the mean energy of the middle 80% of its filled states, over all its element's atoms, and its marks are the means around their 10% and 90% points. Its count includes its share of the bonds, so a formally empty shell has one too.", "What a shell has below the lowest energy that is counted, as in the 2s bands of N, O and F, is left out, so its count can be short.", "Energies are from the valence-band top, and states are counted down to −12 eV. A shell may have gaps between its marks, so its centre is a mean and needn't be a level. Weight in a distant band can pull a mark far out, and the centre too.", "The shares of the highest filled and the lowest empty state are means over any states that are degenerate with them. Those within 0.3 eV can differ, since a flatter band nearby can outweigh that state.", "The rest of the states lies in shells that aren't named, such as most elements' outer s, or in no orbital, as between the atoms.", "The remaining notes are on the crystal's structure and ground state.", "In a crystal of molecules, the gap in r²SCAN+rVV10 was typically 35 to 45% narrower than by G₀W₀ in our tests."], "values": {"filled_shells": {"C 2p": {"electrons_per_atom": 2.8, "centre_eV": -5.0, "lower_mark_eV": -9.2, "upper_mark_eV": -1.5}, "H 1s": {"electrons_per_atom": 0.7, "centre_eV": -5.5, "lower_mark_eV": -9.9, "upper_mark_eV": -3.1}, "O 2p": {"electrons_per_atom": 4.5, "centre_eV": -3.95, "lower_mark_eV": -8.3, "upper_mark_eV": -0.4}}, "shares_within_0.3_eV_of_the_valence_band_top_percent": {"C 2p": 71, "O 2p": 26, "H 1s": 2, "the rest": 1}, "shares_within_0.3_eV_of_the_conduction_band_bottom_percent": {"C 2p": 78, "O 2p": 16, "H 1s": 2, "the rest": 3}, "shares_of_the_highest_filled_state_percent": {"C 2p": 76, "O 2p": 22, "H 1s": 1, "the rest": 1}, "shares_of_the_lowest_empty_state_percent": {"C 2p": 78, "O 2p": 18, "H 1s": 2, "the rest": 2}}, "structure": {"cell": {"a": 5.523, "b": 7.9, "c": 11.735, "alpha": 102.84, "beta": 101.51, "gamma": 98.99}, "sites": [["C", "2i", 0.0538, 0.0258, 0.3411], ["C", "2i", 0.0576, 0.2705, 0.0735], ["C", "2i", 0.0487, 0.2004, 0.3986], ["C", "2i", 0.1517, 0.7232, 0.6441], ["C", "2i", 0.1444, 0.0728, 0.7549], ["C", "2i", 0.1641, 0.6415, 0.9489], ["C", "2i", 0.3484, 0.8233, 0.7387], ["C", "2i", 0.3523, 0.0007, 0.7956], ["C", "2i", 0.3899, 0.7307, 0.044], ["C", "2i", 0.4288, 0.2336, 0.5507], ["C", "2i", 0.4249, 0.6253, 0.3372], ["C", "2i", 0.4295, 0.9009, 0.1091], ["H", "2i", -0.0321, 0.8063, 0.8612], ["H", "2i", 0.0793, 0.1821, -0.0077], ["H", "2i", 0.1512, 0.5868, 0.6006], ["H", "2i", 0.1386, 0.2085, 0.7969], ["H", "2i", 0.2105, 0.9666, 0.3713], ["H", "2i", 0.2283, 0.3737, 0.1126], ["H", "2i", 0.2644, 0.668, 0.2897], ["H", "2i", 0.2846, 0.9761, 0.09], ["H", "2i", 0.3481, 0.112, 0.5719], ["H", "2i", 0.3518, 0.5044, 0.3607], ["H", "2i", 0.5048, 0.7641, 0.7702], ["H", "2i", 0.4537, 0.4051, 0.7243], ["H", "2i", 0.4692, 0.3493, 0.9413], ["H", "2i", 0.4542, 0.7986, 0.5128], ["O", "2i", 0.1541, 0.4926, 0.885], ["O", "2i", 0.2258, 0.3052, 0.4952]], "relaxed_in": "r²SCAN+rVV10", "starting_structure": "a measured one from the Crystallography Open Database"}, "ground_state": {"method": "r²SCAN+rVV10", "program": "our DFT code", "energy_above_hull_meV_per_atom": 168, "magnetic_order": "none"}, "notes_on_the_results": {"notes": ["The remaining notes are on the crystal's structure and ground state.", "Its volume ends 9% smaller than in the measured structure from which it began. The calculation leaves out thermal and zero-point expansion."]}, "run_times": {"this_property": ["Our DFT code, r²SCAN+rVV10 single point with density of states (56 atoms, 60 k-points, 440-point k-mesh for the density of states): 1.9 min on 16 vCPUs (AMD EPYC)."]}}